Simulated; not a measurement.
{"formula": "Sr2FeAmO6", "space_group": "Fm-3m", "property": "magnetic ground state among collinear orders", "method": {"name": "r²SCAN+U (U = 2.5 eV on Fe)", "program": "dft", "known_error": "On oxides and halides with a U in our tests, it told rightly whether a magnet has a net moment or is an antiferromagnet in 158 of 184, missed measured ordered moments by 0.3 μB on average, and gave an order to 10 of 11 that really have none."}, "notes": ["The moments are spins alone, and a site's is that within a sphere whose radius is about 0.4 of its atom's shortest bond.", "The values with spin–orbit coupling rest on a further run, with no atom moved and the spins started along c. All the others leave it out.", "Nearly all the compounds of Am from which the hull is built are copies of like elements' compounds, so a missing competing phase is likelier than usual.", "A partly filled 5f shell has several states in r²SCAN, and a calculation can end in one that is up to 0.1 eV per atom above the lowest, with another gap and another ranking of the magnetic orders. In our tests against measurement, r²SCAN bound trivalent americium too weakly, by about 0.8 eV for each Am atom, and tetravalent by 0.4. So it can make americium divalent where it really isn't.", "The moments on americium are the spins alone, without the orbital moment. In trivalent americium, the usual kind, the orbital moment cancels the spin, so americium may really have no moment.", "The fillings of the 5f orbitals in these states weren't compared, so some of the difference between them may not be a coupling of the spins.", "r²SCAN puts the filled 5f levels of americium too high and the empty ones too low, so the real gap may be much wider than r²SCAN's, as it was by 1.5 to 2 eV in our tests of three dioxides."], "caution": "Some of these results are doubtful; see the notes after them.", "values": {"magnetic_order": "ferromagnetic", "kind_of_order_is_decided_in_this_method": true, "net_moment_μB_per_formula_unit": 9.0, "magnetisation_T": 0.77, "site_moments_μB": {"Fe": 3.86, "Am": 4.12}, "with_spin_orbit": {"sizes_of_spin_moments_μB": {"Fe": 3.87, "Am": 3.91}, "net_spin_moment_μB_per_formula_unit": 8.84}, "without_it_on_the_same_k_points": {"sizes_of_spin_moments_μB": {"Fe": 3.86, "Am": 4.12}, "net_spin_moment_μB_per_formula_unit": 9.0}, "list_of_orders": [{"order": "parallel spins", "energy_meV_per_magnetic_atom": 0}, {"order": "spins opposed in 1/6 of the Am–Fe pairs at 4.08 Å", "energy_meV_per_magnetic_atom": 39}, {"order": "spins opposed in 1/3 of the Am–Fe pairs at 4.08 Å", "energy_meV_per_magnetic_atom": 75}, {"order": "spins opposed in half of the Am–Fe pairs at 4.08 Å", "energy_meV_per_magnetic_atom": 126}, {"order": "Am opposed to Fe (spins opposed in all of the Am–Fe pairs at 4.08 Å)", "energy_meV_per_magnetic_atom": 275}]}, "structure": {"cell": {"a": 8.166}, "sites": [["Sr", "8c", 0.25, 0.25, 0.25], ["Fe", "4a", 0, 0, 0], ["Am", "4b", 0.5, 0.5, 0.5], ["O", "24e", 0.242, 0, 0]], "relaxed_in": "r²SCAN+U (U = 2.5 eV on Fe)", "starting_structure": "a guess, made by putting other elements into another crystal's structure, with its cell estimated from like compounds, by learned potentials and a fit to DFT's volumes"}, "ground_state": {"method": "r²SCAN+U", "program": "dft", "energy_above_hull_meV_per_atom": 29}, "notes_on_the_results": {"notes": ["By their coarse meshes of k-points, the list's energies can be several meV off.", "The crystal lies 29 meV per atom above another structure of this formula, one built by analogy with a form of Sr₂FeUO₆, in space group P2_1/c.", "The pairs that O bridges at over 140° are Am–O–Fe at 4.08 Å (180°).", "This is the lowest state found from six collinear starts. The list's distances and energies, per Fe or Am atom, are from rougher runs with fewer k-points, on the structure relaxed from parallel spins. With the two compared states relaxed and with the full k-points, the best other state of short period (spins opposed in 1/3 of the pairs at 4.08 Å) lies 74 meV per Fe or Am atom higher. An order that turns over less often, as with two layers up and two down, or unevenly, as with one spin in four, lies closer to parallel spins, at +38 meV per Fe or Am atom with the full k-points, but isn't counted as the best other state. The list leaves out further states, from +166 up."]}}